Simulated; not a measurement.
{"formula": "BaZn12", "space_group": "I4/mmm", "property": "orbital make-up of the electronic states", "method": {"name": "r²SCAN, with Löwdin's projections of the states", "program": "our DFT code", "known_error": "In our tests on 61 crystals, our DFT code and VASP agreed within 0.05 eV on a centre and 1 point on a share nine times in ten, but another choice of orbitals often changes a share by 10 to 60% of itself, and typically moves a centre by 0.1 eV, or by 0.3 for an early metal's d and 0.7 for a metal's p."}, "notes": ["Our DFT code projects the states on free atoms' orbitals, made orthogonal by Löwdin's method, and our own script averages over energy, so counts and shares are approximate.", "A shell's centre is the mean energy of the middle 80% of its filled states, over all its element's atoms, and its marks are the means around their 10% and 90% points. Its count includes its share of the bonds, so a formally empty shell has one too.", "In our tests against measurement (in arXiv:1505.05245 and arXiv:2007.11150), r²SCAN put the d states of Zn and Cd 1.6 to 3.2 eV too high.", "Energies are from the Fermi level, and states are counted down to −17 eV. A shell may have gaps between its marks, so its centre is a mean and needn't be a level. Weight in a distant band can pull a mark far out, and the centre too.", "Densities of states are of both spins, and are converged to about 5%, except beside narrow peaks and in dips. Those at the Fermi level are averaged over about 0.1 eV, so beside a steep edge they take in its tail.", "The empty d shell of Ba is projected on for the shares, and not for the counts.", "The d shell of Ba is wide enough to take in part of the neighbours' states, so its weight at the Fermi level can be too high.", "These states are calculated without spin–orbit coupling, which would split Ba 5p."], "caution": "Some of these results are doubtful; see the notes after them.", "values": {"filled_shells": {"Ba 5p": {"electrons_per_atom": 6.0, "centre_eV": -13.11, "lower_mark_eV": -13.2, "upper_mark_eV": -12.1}, "Zn 3d": {"electrons_per_atom": 10.0, "centre_eV": -7.63, "lower_mark_eV": -8.3, "upper_mark_eV": -7.1}}, "states_at_the_fermi_level_per_eV_per_atom": 0.27, "mean_states_per_eV_per_atom_in_ranges_from_the_fermi_level": {"−1.5 to 0 eV": 0.35, "−0.3 to 0 eV": 0.29, "0 to 0.3 eV": 0.23, "0 to 1.5 eV": 0.25}, "shares_at_the_fermi_level_percent": {"Ba 5d": 21, "Zn 3d": 2, "the rest": 77}, "states_at_the_fermi_level_per_eV_per_atom_of_its_element": {"Ba 5d": 0.73, "Zn 3d": 0.006}}, "structure": {"cell": {"a": 9.175, "c": 5.132}, "sites": [["Ba", "2a", 0, 0, 0], ["Zn", "8f", 0.25, 0.25, 0.25], ["Zn", "8i", 0.359, 0, 0], ["Zn", "8j", 0.2573, 0.5, 0]], "relaxed_in": "r²SCAN", "starting_structure": "a guess, made by putting other elements into a structure that a learned potential had relaxed, and scaling its cell"}, "ground_state": {"method": "r²SCAN", "program": "our DFT code", "energy_above_hull_meV_per_atom": 109, "magnetic_order": "none"}, "notes_on_the_results": {"notes": ["Within 1.5 eV of the Fermi level the density of states, per eV and atom and averaged over about 0.1 eV, is highest (0.43) at −0.90 eV. It stays above half of that from −2.58 to +0.23 eV, which reaches beyond those 1.5 eV. Within 1.5 eV of the Fermi level it is lowest (0.21) at +0.30 eV.", "The rest of the states lies in shells that aren't named, such as most elements' outer s, or in no orbital, as between the atoms. At the Fermi level it is so large that the named shells are a poor description. Most metals' empty p shells aren't projected on, so their neighbours' counts and shares take in part of that weight."]}, "run_times": {"this_property": ["Our DFT code, r²SCAN single point with density of states, 2 runs (13 atoms, 8×8×8 k-mesh, 15×15×15 k-mesh for the density of states): 22 to 55 s each on 16 vCPUs.", "Of these, the runs added for the analysis of the shells (methods run: r²SCAN) used 15 vCPU-minutes.", "Of these, the runs added for the analysis of the Fermi level (methods run: r²SCAN) used 5.9 vCPU-minutes.", "A calculation may also rest on runs that weren't added for it."]}}